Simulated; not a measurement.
{"material": "amorphous N₅₅Si₄₅ at 3.016 g/cm³", "nominal_atomic_percent": {"N": 55.0, "Si": 45.0}, "how_its_cells_were_made": "Learned potentials (NEPs) cooled 6 melts of about 100 atoms (starting temperature 4800 to 5700 K) at 130 to 160 K/ps, at the stated density. Of several coolings of each, the amorphous one of lowest energy was annealed by the learned potential PET-MAD. The amorphous ones were 6 from NEP89. VASP, in r²SCAN+rVV10 without spin, then relaxed each glass's atoms at 0 K. Springs hindered gas molecules from forming while it was hot. The density is an input. So fast a quench leaves far more dangling bonds than a real film has, and the composition may really crystallise or unmix.", "cell": "Number 5 of 6. One cell's values scatter about the glass's.", "atoms_in_the_cell": {"N": 54, "Si": 44}, "structure": {"method": "A learned potential's quench, last relaxed in r²SCAN+rVV10 by our DFT code.", "cubic_cell_side_angstrom": 10.313, "positions_angstrom": {"N": [[9.3, 10.21, 7.1], [7.82, 5.82, 4.5], [0.87, 2.86, 0.58], [0.07, 0.43, 9.59], [0.88, 4.3, 6.63], [1.33, 1.69, 5.91], [0.76, 1.17, 2.9], [9.0, 1.9, 1.38], [7.92, 8.62, 5.16], [1.0, 9.68, 5.03], [8.26, 4.8, 1.68], [0.63, 7.36, 10.29], [3.51, 8.33, 5.19], [7.12, 8.28, 2.14], [3.14, 0.15, 3.83], [4.8, 0.58, 9.36], [1.29, 6.65, 5.42], [3.47, 3.83, 7.24], [5.7, 5.58, 0.71], [2.37, 1.74, 8.95], [9.81, 5.88, 7.98], [7.98, 9.09, 9.48], [5.28, 8.07, 9.37], [2.63, 9.23, 9.48], [8.1, 0.33, 3.28], [5.36, 1.54, 3.44], [3.29, 6.88, 0.39], [4.44, 3.93, 2.63], [3.04, 3.27, 4.61], [7.25, 1.22, 5.6], [7.75, 3.04, 3.62], [6.11, 2.32, 7.91], [4.54, 7.08, 2.94], [4.21, 3.41, 10.06], [5.69, 3.53, 5.43], [3.19, 1.42, 1.32], [10.04, 6.88, 2.82], [4.63, 9.55, 1.43], [8.3, 6.81, 0.09], [6.59, 9.77, 7.43], [8.37, 3.66, 6.4], [4.13, 5.99, 5.74], [2.14, 6.96, 7.8], [1.95, 8.2, 2.54], [7.05, 7.0, 7.31], [8.21, 1.63, 9.28], [2.18, 5.57, 2.93], [7.41, 4.48, 9.1], [5.63, 9.29, 3.94], [9.95, 4.64, 3.96], [9.58, 9.26, 1.55], [10.16, 3.17, 8.79], [4.35, 0.57, 6.4], [6.56, 2.93, 0.83]], "Si": [[6.71, 8.39, 8.42], [2.2, 7.57, 9.52], [9.76, 2.04, 10.11], [3.71, 1.77, 9.99], [5.42, 8.43, 2.4], [1.55, 0.92, 4.4], [7.14, 7.09, 5.53], [1.47, 3.24, 9.35], [2.19, 3.21, 6.17], [2.19, 8.91, 4.1], [3.05, 6.85, 2.11], [0.9, 5.97, 6.99], [4.32, 9.38, 10.01], [7.38, 9.16, 3.64], [3.37, 4.47, 8.9], [5.37, 0.72, 7.71], [7.94, 3.11, 1.9], [4.19, 0.61, 2.42], [0.41, 8.01, 1.73], [8.49, 4.18, 4.76], [6.33, 5.54, 8.08], [5.17, 3.96, 1.07], [2.73, 3.96, 3.02], [8.87, 0.14, 8.81], [7.36, 5.37, 0.33], [0.69, 0.13, 6.63], [1.59, 0.2, 8.82], [4.8, 6.34, 9.7], [9.67, 6.65, 9.46], [4.73, 3.04, 4.1], [4.4, 9.98, 5.06], [7.82, 10.03, 6.26], [0.79, 5.93, 3.89], [1.72, 2.26, 1.87], [6.98, 2.75, 9.37], [8.83, 5.73, 3.02], [7.06, 1.51, 3.94], [2.85, 7.04, 6.18], [8.18, 8.47, 0.76], [9.5, 0.58, 2.29], [4.83, 4.58, 6.52], [6.88, 2.68, 6.43], [4.91, 7.12, 4.67], [9.67, 4.06, 7.49]]}}, "density": {"method": "It's an input.", "g_per_cm3": 3.02}, "pressure": {"method": "The static pressure at that density, in r²SCAN+rVV10 by our DFT code.", "known_error": "It was within 1.5 GPa of VASP's in 19 films. It depends on the quench, and isn't a prediction of a deposited film's stress.", "gpa": -1.0}, "thermal_conductivity": {"method": "Calculated by the harmonic theory of Allen and Feldman, in r²SCAN+rVV10 without spin, by our plane-wave PAW DFT code. That relaxed the cell's atoms again at its volume, to 0.003 eV/Å, and found its force constants by perturbation theory, at 500 eV and the k-point (¼, ¼, ¼). They were interpolated to 4×4×4 wavevectors, with the long-ranged forces of the Born charges. A mode's diffusivity sums its couplings to the others by the heat flux, and we gave that sum's delta function a Gaussian's standard deviation of 1.9 meV, which is four spacings of the lower half of the modes. The modes have Bose–Einstein statistics, and the structure is frozen at every temperature. Anharmonicity, the long free paths of sound waves, any electrons' heat and a film's interfaces are left out.", "known_error": "It failed its check, and can read far too low. For 17 films of silicon nitride, silicon and carbon at room temperature, it gave a median 0.7 of the measured value, and 0.4 to 1.0 for eight in ten. It told them apart no better than one constant does. Hydrogenated silicon came out at a third of the measured value, and a bulk diamond-like carbon at under a tenth. Three carbon films read 0.8 to 1.5 at room temperature, and 0.4 to 0.9 at 100 K.", "cautions": ["Some of these results are doubtful; see the notes after them."], "at_300_k_w_per_m_k": 1.46, "along_x_y_and_z_at_300_k_w_per_m_k": [1.39, 1.36, 1.63], "by_temperature_w_per_m_k": {"100 K": 0.534, "150 K": 0.87, "200 K": 1.13, "250 K": 1.32, "300 K": 1.46, "400 K": 1.65, "500 K": 1.76, "600 K": 1.83}, "notes_on_the_results": {"cautions": ["In this cell, halving or doubling the Gaussian changes the value at 300 K by 10%.", "In this cell, halving or doubling the Gaussian changes the value at 100 K by 24%."]}}, "dielectric_response": {"method": "Perturbation theory in r²SCAN+rVV10 by our DFT code, on a shifted 2×2×2 mesh, with the ions' part from the harmonic modes at Γ. One soft mode can dominate that part in a cell.", "known_error": "These weren't checked against measurements, and defect levels in a quenched cell's gap can inflate them. In 16 cells the electronic constant was a median 7% above that of a method in VASP, and the static one 11%.", "electronic_dielectric_constant": 4.54, "static_dielectric_constant": 8.89, "mean_born_charges_e": {"N": -2.56, "Si": 3.14}}, "run_times": ["r²SCAN+rVV10 relaxation, perturbation theory with a field and Allen–Feldman sums in our DFT code (98 atoms): 570 s on 16 vCPUs (AMD EPYC)."]}